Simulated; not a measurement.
{"subject": "Diffusion of one Ge adatom on Cu(111)", "series": ["Adatoms on Cu(111), in which the adatom changes", "Ge adatoms on metals' close-packed faces, in which the substrate's metal changes"], "substrate": "The cell has Cu₆₄ and one adatom, in 10.07 × 10.07 Å at 60°, and is 21.7 Å high. It was cut from the fcc crystal (a = 3.561 Å in r²SCAN+rVV10), with close-packed rows along x, and its lowest 32 atoms are held. The clean slab was relaxed in each semilocal method, also from one random shake, which found nothing lower by over 0.02 eV. No other reconstruction was tried, whatever the real face does.", "method": {"r²SCAN+rVV10": "Plane-wave PAW in the DFT code, with a cutoff of 450 eV (the middle of a smooth one), 3 × 3 k-points centred on Γ, Gaussian smearing of 0.15 eV extrapolated to zero, and a dipole correction. Sites and saddles were run without spin, unless a test of each found a lower magnetic state. Each site and saddle is converged to 0.03 eV/Å on DFT's own forces, and each saddle's DFT curvature along its path is negative or nearly zero, unless a doubt says otherwise. Forces had an SCF tolerance of 1e-6 eV an atom, which is looser than the default. Each energy had the default, and the program's search for lower electronic states.", "PBEsol": "Converged in the same way at its own lattice constant (+0.1%), with a cutoff of 420 eV. Its points began at r²SCAN+rVV10's, and it had no search of its own for other sites or paths.", "RPBE": "Converged in the same way at its own lattice constant (+3.2%), with a cutoff of 420 eV. Its points began at r²SCAN+rVV10's, and it had no search of its own for other sites or paths.", "search": "The learned potential PET-MAD-S v1.6.0, corrected to this case's 9 r²SCAN+rVV10 points, proposed the structures. From 6 unlike places it found 2 sites and traced 2 paths between sites, and 4 exchanges with one surface atom, of which DFT followed the lowest if it came within about 0.6 eV of the hops. Every energy here is DFT's, but which sites a saddle joins, and the stability of each point in other directions, rest on that corrected potential. An exchange that DFT didn't follow can still end far below the adatom's lowest site.", "left_out": "The energies have no zero-point or thermal part, and no spin–orbit coupling. The cell is neutral, and the surface has no defects but those named."}, "known_errors": ["Against 87 measured barriers on flat faces, mostly of metals, r²SCAN+rVV10's median error is 26% (0.08 eV), more often too high than too low, which misses our mark of 20%. Between cases that share an adatom or a substrate and differ by over 0.1 eV, it has the right order in 169 of 186 pairs, with a mean error of 47% of the mean difference. The measurements have errors too, and those of different laboratories sometimes differ severalfold. On the 67 that all three have, the median errors are 25% in r²SCAN+rVV10, 26% in PBEsol and 19% in RPBE.", "Against 26 measured adsorption energies of metal atoms, nearly all on metals, r²SCAN+rVV10's median error is 26% (0.53 eV; always guessing the measured median gives 15%), and it binds too strongly in 21. That misses our mark of 10%.", "A harder search from other starts, begun on another potential, was made for 24 random cases of this sort. It changed none of 31 barriers by over 0.03 eV, and 2 more had a value in only one of the searches. Rearranged structures are only met by chance, and it met one over 0.1 eV below the usual search's lowest in 1 of those cases. In one its lowest site was 1.6 eV (20%) higher.", "In 15 random cases on flat metals, two more layers with a finer k-mesh and more vacuum changed barriers by a mean of 0.01 eV (2% of their mean size) and at most 0.03 eV, and adsorption energies by a mean of 0.04 eV (1% or less of their mean size) and at most 0.14 eV. In 1 case the larger cell gave no barrier. In one more the two cells' lowest sites were unlike structures, 2.8 eV apart.", "In 11 random cases on flat metals, a wider cell changed barriers by a mean of 0.01 eV (3% of their mean size) and at most 0.07 eV, and adsorption energies by a mean of 0.04 eV (1% of their mean size) and at most 0.11 eV. In one more the two cells' lowest sites were unlike structures, 1.1 eV apart."], "meanings": "An adsorption energy is from the clean slab and the free atom, and is negative where the atom binds. A barrier for hopping is the highest saddle on the lowest route that was found from the adatom's lowest site to a copy of it, less that site's energy. A structure counts as rearranged, and not as a site, if an atom of the slab has left its place, or if the adatom lies over 2 Å below where it would touch the slab from above (by covalent radii).", "energies_eV": {"barrier for hopping, in the easiest direction": {"r²SCAN+rVV10": 0.067, "PBEsol": 0.067, "RPBE": 0.061}, "adsorption energy": {"r²SCAN+rVV10": -3.788, "PBEsol": -3.943, "RPBE": -3.056}}, "agreement_between_methods": ["The barrier for hopping spans 0.006 eV among these 3 methods, or 9% of their mean size.", "The adsorption energy spans 0.887 eV among these 3 methods, or 25% of their mean size.", "They agree on the sign of each energy that more than one of them gives."], "rates_per_second": {"about": "At 25, 100, 250 and 400 °C, for crossing one copy of that saddle from the site that its barrier counts from, by transition-state theory with no tunnelling or recrossing. Every method takes r²SCAN+rVV10's prefactors, which treat the adatom alone, on a held slab, as a quantum harmonic oscillator. The prefactors haven't been checked against measurements, and an error of 0.1 eV in a barrier changes a rate 49-fold at 25 °C and 5.6-fold at 400 °C.", "hopping, in the easiest direction": {"prefactor": "1.9e12, 1.9e12, 1.9e12, 1.9e12 (from vibrations of 2.5, 2.5 and 5.5 THz at the site, and 3.4 and 5.5 THz across the saddle)", "note": "The barrier is under 3 kT from 25 °C in r²SCAN+rVV10, PBEsol and RPBE. The motion is then no longer by separate hops, and the rate is only a scale.", "r²SCAN+rVV10": "1.4e11, 2.3e11, 4.2e11, 5.9e11", "PBEsol": "1.4e11, 2.3e11, 4.2e11, 5.9e11", "RPBE": "1.7e11, 2.8e11, 4.8e11, 6.5e11", "fastest_over_slowest": "1.3, 1.2, 1.1, 1.1"}}, "routes_in_r²SCAN+rVV10": {"barrier for hopping, in the easiest direction": "Routes of this height span the whole plane. On the corrected potential one of them has 2 moves, of 1.5 and 1.5 Å, and advances by (-2.5, 0.0) Å."}, "sites_and_saddles_in_r²SCAN+rVV10": {"lowest site": {"place": "an fcc hollow (above no atom of the second layer)", "nearest_neighbours_A": "3 Cu at 2.37", "height_over_the_clean_slab's_outermost_atom_A": 1.84, "most_displaced_atom_of_the_slab": "Cu, by 0.05 Å", "adatom's_Bader_charge_e": 0.18, "adatom's_Hirshfeld_moment_muB": 0.0, "change_in_the_work_function_eV": -0.06, "atoms_around_the_adatom_A": "Ge 0.00 0.00 0.00; Cu -1.30 -0.75 -1.83; Cu 1.30 -0.75 -1.83; Cu 0.00 1.51 -1.83; Cu 0.00 -2.90 -1.81; Cu 2.51 1.45 -1.81; Cu -2.51 1.45 -1.81; Cu 0.00 -1.45 -3.87; Cu 1.25 0.73 -3.87; Cu -1.26 0.73 -3.87"}, "saddle of the hop": {"energy_over_the_lowest_site_eV": 0.067, "place": "a bridge", "nearest_neighbours_A": "2 Cu at 2.32, 1 Cu at 2.63", "height_over_the_clean_slab's_outermost_atom_A": 1.83, "most_displaced_atom_of_the_slab": "Cu, by 0.11 Å", "adatom's_Bader_charge_e": 0.17, "adatom's_Hirshfeld_moment_muB": 0.0, "change_in_the_work_function_eV": -0.05, "adatom's_rough_share_of_the_motion_along_the_path": 0.95, "atoms_around_the_adatom_A": "Ge 0.00 0.00 0.00; Cu -0.82 1.10 -1.87; Cu 0.54 -1.26 -1.87; Cu 1.72 0.99 -1.73; Cu -1.97 -1.14 -1.74; Cu 3.03 -1.18 -1.82; Cu 0.49 3.21 -1.82; Cu 0.49 0.28 -3.86; Cu -3.30 1.02 -1.82; Cu -0.77 -3.37 -1.82"}, "other site 1": {"energy_over_the_lowest_site_eV": 0.049, "place": "an hcp hollow (above an atom of the second layer)", "nearest_neighbours_A": "3 Cu at 2.37", "height_over_the_clean_slab's_outermost_atom_A": 1.84, "most_displaced_atom_of_the_slab": "Cu, by 0.05 Å", "adatom's_Bader_charge_e": 0.18, "adatom's_Hirshfeld_moment_muB": 0.0, "change_in_the_work_function_eV": -0.05, "atoms_around_the_adatom_A": "Ge 0.00 0.00 0.00; Cu 0.00 -1.50 -1.83; Cu -1.30 0.76 -1.83; Cu 1.31 0.76 -1.83; Cu -2.51 -1.45 -1.82; Cu 2.51 -1.45 -1.82; Cu 0.00 2.90 -1.82; Cu 0.00 0.00 -3.87"}}, "clean_surface": {"work_function_eV": {"r²SCAN+rVV10": 4.93, "PBEsol": 4.93, "RPBE": 4.6}, "top_layer's_d_band_centre_from_the_Fermi_level_eV": {"r²SCAN+rVV10": {"Cu": -2.63}}}, "free_atom": {"moment_muB": {"r²SCAN+rVV10": 2.0, "PBEsol": 2.0, "RPBE": 2.0}}, "run_times": ["r²SCAN+rVV10 relaxation of a bulk metal in the DFT code (1 atoms): 8 s on 8 vCPUs (AMD EPYC).", "r²SCAN+rVV10 relaxation of a clean slab (64 atoms): 268 s on 16 vCPUs (AMD EPYC).", "search for sites and paths on the learned potential PET-MAD-S v1.6.0 (65 atoms): 181 s on 8 vCPUs (AMD EPYC).", "r²SCAN+rVV10 single points that steer the search in the DFT code, 2 runs (65 atoms): 52 to 207 s each on 16 vCPUs (AMD EPYC, Intel Xeon).", "search for sites and paths on the learned potential PET-MAD-S v1.6.0, corrected to the DFT points so far, 2 runs (65 atoms): 195 to 365 s each on 8 vCPUs (AMD EPYC).", "r²SCAN+rVV10 points that settle a minimum, and its search for lower states, in the DFT code, 2 runs (65 atoms): 437 to 631 s each on 16 vCPUs (AMD EPYC, Intel Xeon).", "r²SCAN+rVV10 points that settle a saddle, and its search for lower states, in the DFT code (65 atoms): 645 s on 16 vCPUs (Intel Xeon).", "r²SCAN+rVV10 single point of a clean slab, with the search for lower states, in the DFT code (64 atoms): 239 s on 16 vCPUs (AMD EPYC).", "r²SCAN+rVV10 states of a free atom in the DFT code (1 atoms): 199 s on 8 vCPUs (Intel Xeon).", "r²SCAN+rVV10 single points for the adatom's vibrations in the DFT code, 2 runs (65 atoms): 158 to 403 s each on 16 vCPUs (AMD EPYC, Intel Xeon).", "PBEsol relaxation of a bulk metal in the DFT code (1 atoms): 7 s on 8 vCPUs (AMD EPYC).", "PBEsol relaxation of a clean slab, 2 runs (64 atoms): 11 to 136 s each on 16 vCPUs (AMD EPYC).", "PBEsol single point of a clean slab, with the search for lower states, in the DFT code (64 atoms): 141 s on 16 vCPUs (AMD EPYC).", "PBEsol states of a free atom in the DFT code (1 atoms): 44 s on 8 vCPUs (Intel Xeon).", "PBEsol points that settle a minimum, and its search for lower states, in the DFT code, 2 runs (65 atoms): 197 to 219 s each on 16 vCPUs (AMD EPYC, Intel Xeon).", "PBEsol points that settle a saddle, and its search for lower states, in the DFT code (65 atoms): 609 s on 16 vCPUs (Intel Xeon).", "RPBE relaxation of a bulk metal in the DFT code (1 atoms): 6 s on 8 vCPUs (AMD EPYC).", "RPBE relaxation of a clean slab, 2 runs (64 atoms): 14 to 157 s each on 16 vCPUs (AMD EPYC).", "RPBE single point of a clean slab, with the search for lower states, in the DFT code (64 atoms): 157 s on 16 vCPUs (AMD EPYC).", "RPBE states of a free atom in the DFT code (1 atoms): 73 s on 8 vCPUs (AMD EPYC 9755).", "RPBE points that settle a minimum, and its search for lower states, in the DFT code, 2 runs (65 atoms): 300 to 527 s each on 16 vCPUs (Intel Xeon).", "RPBE points that settle a saddle, and its search for lower states, in the DFT code (65 atoms): 279 s on 16 vCPUs (AMD EPYC)."]}